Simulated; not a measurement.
{"formula": "In3Al2F9", "space_group": "R-3c", "property": "elastic stiffness", "method": {"name": "r²SCAN, from the stresses under small strains with the atoms relaxed, at 0 K", "program": "dft", "known_error": "In our tests of r²SCAN on semiconductors and insulators without moments, the bulk modulus was typically 6% from the measured one (167 crystals), and the shear modulus 4%, mostly too high (57)."}, "notes": ["The remaining notes are on the crystal's structure and ground state.", "The gap of a halide in r²SCAN is typically 25 to 35% too narrow, by our tests."], "caution": "Some of these results are doubtful; see the notes after them.", "values": {"bulk_modulus_GPa": null, "shear_modulus_GPa": null, "young_modulus_GPa": null, "poisson_ratio": null, "elastically_stable": null, "elastic_constants_GPa": null, "density_g_per_cm3": 4.26}, "structure": {"cell": {"a": 10.413, "c": 14.195}, "sites": [["In", "18e", 0.3764, 0, 0.25], ["Al", "12c", 0, 0, 0.1564], ["F", "18e", 0.8693, 0, 0.25], ["F", "36f", 0.0105, 0.1516, 0.096]], "relaxed_in": "r²SCAN", "starting_structure": "a calculated one from the Alexandria database"}, "ground_state": {"method": "r²SCAN", "program": "dft", "energy_above_hull_meV_per_atom": 95, "magnetic_order": "none"}, "notes_on_the_results": {"notes": ["A strain of about 1% moves atoms by up to 0.86 Å, and that cell ends about 12 meV per atom below the relaxed crystal. So the crystal is unstable, or only a small barrier keeps it from a lower structure, and there are no reliable elastic constants. Atoms of the site In move furthest, one of them roughly along [011], under the strain ε₃ = +1%, ε₄ = +0.7%, ε₅ = −1.3% (x along a and y in the plane of a and b).", "A linear fit to the stresses all the same gives, in GPa, C₁₁ = 5.9, C₁₂ = 73.1, C₁₃ = 0.3, C₃₃ = 34.4, C₄₄ = −37.9, C₁₄ = −31.2 (atoms relaxed under strains of about 1%, x along a and y in the plane of a and b). By those the crystal would be mechanically unstable, but such a fit can't show that it is. These numbers may be far off, and don't count as results.", "That fit includes the lower structure's stress, so its numbers aren't this crystal's."]}, "run_times": {"this_property": ["r²SCAN relaxation in a fixed cell for the elastic constants, 4 runs (28 atoms, 50 k-points): from 58 s to 1.7 min (both of those: 10 steps) on 16 vCPUs, summing to 5.5 min."]}}